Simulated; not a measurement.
{"formula": "SrNb5Se8", "space_group": "C2/m", "property": "surface energy and work function", "of": {"face": "(2 0 -1)", "terminations": ["Sr, with Se at 1.03 Å beneath it as cut", "Se, with Se at 0.29 Å and Nb at 0.48 Å beneath it as cut"]}, "method": {"name": "r²SCAN on a slab", "program": "dft", "known_error": "In our r²SCAN tests on four faces of Fe and Ni, work functions were 0.25 to 1.0 eV too low, and Fe's mean surface energy matched measurement; other magnets' are untested."}, "notes": ["The slab was started in the crystal's magnetic order, and no other was tried at the face.", "The surface stress is rough: in our test on one face of a metal, it went from 0.8 to 1.9 N/m with the mesh and the thickness.", "The cut breaks 12.5 Sr–Se (3.20 to 3.52 Å) and 5.0 Nb–Se (2.86 Å) bonds per nm², for the two new faces together.", "The slab's two sides differ, so its energy and stress are their means, and any pair of numbers is in the order of the terminations.", "The slab is bare and stoichiometric. A learned potential (PET-OMat) chose its cut and starting positions, from which r²SCAN relaxed it, with its middle held. A reconstruction may have been missed, and no other thickness was tried."], "caution": "Some of these results are doubtful; see the notes after them.", "values": {"mean_surface_energy_J_per_m2": 0.5, "work_function_eV": [2.92, 4.78], "mean_tensile_surface_stress_averaged_over_directions_N_per_m": -0.2, "outer_atoms_move_out_from_slab_middle_A": [{"Sr": -0.63}, {"Se": 0.07}]}, "structure": {"cell": {"a": 18.331, "b": 3.543, "c": 9.366, "beta": 104.69}, "sites": [["Sr", "2a", 0, 0, 0], ["Nb", "2d", 0, 0.5, 0.5], ["Nb", "4i", 0.1403, 0, 0.486], ["Nb", "4i", 0.2125, 0, 0.8773], ["Se", "4i", 0.0744, 0, 0.689], ["Se", "4i", 0.2603, 0, 0.3408], ["Se", "4i", 0.3544, 0, 0.9988], ["Se", "4i", 0.4223, 0, 0.7045]], "relaxed_in": "r²SCAN", "starting_structure": "a calculated one from the Materials Project", "slab": {"atoms": 56, "thickness_A": 14.7, "surface_cell": {"a": 3.54, "b": 22.64, "gamma": 90.0}}}, "ground_state": {"method": "r²SCAN", "program": "dft", "energy_above_hull_meV_per_atom": 110, "magnetic_order": "antiferromagnetic", "kind_of_order_is_decided_in_this_method": false}, "notes_on_the_results": {"notes": ["Another cut of this face, which the learned potential puts about as low or lower, wasn't calculated to the end or failed a check.", "The remaining notes are on the crystal's structure and ground state.", "The magnetic order is undecided, since the lowest states are too close to rank with confidence. DFT often gives a metal weak moments that the real one lacks, so this one's may not be real."]}, "run_times": {"this_property": ["The learned potential PET-OMat, first guess at the structure, which DFT may not use (28 atoms): 9 s on 4 vCPUs (AMD EPYC).", "The learned potential PET-OMat, screening and relaxations of candidate slabs, 3 runs (at most 96 atoms): from 79 s (1 face) to 4.2 min (9 faces) on 16 vCPUs (AMD EPYC), summing to 7.8 min.", "r²SCAN relaxation in a fixed cell, 6 runs (spin-polarised, cell with vacuum): from 4.8 min (28 atoms, 44 k-points, 7 steps) to 22 min (56 atoms, 22 k-points, 10 steps) on 16 vCPUs (AMD EPYC), summing to 74 min.", "r²SCAN single point, 9 runs: from 2.0 min (28 atoms, 432 k-points) to 8.4 min (56 atoms, 48 k-points, spin-polarised, cell with vacuum) on 16 vCPUs (AMD EPYC), summing to 44 min.", "Together these used 33 vCPU-hours.", "These runs were for 5 cuts of its faces together."]}}